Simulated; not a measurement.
{"formula": "C14H26CuO20S2", "space_group": "P-1", "property": "band gap", "method": {"name": "HSE06, without phonons or spin–orbit coupling", "program": "dft", "known_error": "In our tests on nine magnetic oxides of copper, HSE06's gap was always wider than the measured one, by 1.4 eV on average."}, "notes": ["The least direct gap is taken within one spin.", "Excitations within a partly filled d shell can absorb light far below this gap.", "Coordinates of k are in the reciprocal axes of the conventional cell.", "The remaining notes are on the crystal's structure and ground state.", "r²SCAN binds monovalent Cu in oxides too weakly against divalent Cu and the metal, by about 0.1 eV for each Cu atom in our test against measurement. So it makes Cu₂O unstable against CuO and Cu, though the real one is stable.", "r²SCAN+rVV10 can choose the wrong magnetic order, or give one to a crystal that really has none."], "caution": "The crystal's structure or ground state is in some doubt; see the notes after the results.", "values": {"band_gap_eV": 3.49, "gap_type": "indirect, but nearly direct", "valence_top_at": "zone-boundary point k = (0, 0.5, 0)", "conduction_bottom_at": "zone-boundary point k = (0.5, −0.5, 0)", "least_direct_gap_eV": 3.5, "least_direct_gap_at": "zone-boundary point k = (0, 0.5, 0)", "sizes_of_the_largest_moments_within_atomic_spheres_μB": {"Cu": 0.81}}, "structure": {"cell": {"a": 6.717, "b": 6.867, "c": 13.258, "alpha": 91.98, "beta": 89.48, "gamma": 110.57}, "sites": [["Cu", "1a", 0, 0, 0], ["H", "2i", 0.0506, 0.3093, 0.1207], ["H", "2i", 0.0639, 0.2691, 0.8382], ["H", "2i", 0.141, 0.0668, 0.433], ["H", "2i", 0.1847, 0.7684, 0.9213], ["H", "2i", 0.1907, 0.3417, 0.6673], ["H", "2i", 0.2059, 0.2532, 0.2736], ["H", "2i", 0.2744, 0.2251, 0.8444], ["H", "2i", 0.2578, -0.009, 0.1366], ["H", "2i", 0.3123, 0.523, 0.921], ["H", "2i", 0.3443, 0.8345, 0.4397], ["H", "2i", 0.3405, 0.6309, 0.0274], ["H", "2i", 0.3644, 0.9563, 0.6835], ["H", "2i", 0.4029, 0.1661, 0.0622], ["C", "2i", 0.1876, 0.2345, 0.434], ["C", "2i", 0.2078, 0.3443, 0.5266], ["C", "2i", 0.2226, 0.3393, 0.3449], ["C", "2i", 0.2657, 0.5632, 0.5284], ["C", "2i", 0.2783, 0.5558, 0.3469], ["C", "2i", 0.2893, 0.6777, 0.6258], ["C", "2i", 0.2998, 0.6669, 0.4378], ["O", "2i", 0.0679, 0.8159, 0.9004], ["O", "2i", 0.1702, 0.2379, 0.6108], ["O", "2i", 0.1772, 0.2739, 0.885], ["O", "2i", 0.1763, 0.8135, 0.2376], ["O", "2i", 0.2707, 0.0416, 0.068], ["O", "2i", 0.2591, 0.5917, 0.7076], ["O", "2i", 0.271, 0.5363, 0.1513], ["O", "2i", 0.3465, 0.8808, 0.6174], ["O", "2i", 0.3634, 0.6618, 0.9558], ["O", "2i", 0.4585, 0.1655, 0.7693], ["S", "2i", 0.3188, 0.6927, 0.2345]], "relaxed_in": "r²SCAN+rVV10", "starting_structure": "a measured one from the Crystallography Open Database"}, "ground_state": {"method": "r²SCAN+rVV10", "program": "dft", "energy_above_hull_meV_per_atom": 116, "band_gap_eV": 1.73, "magnetic_order": "ferromagnetic", "kind_of_order_is_decided_in_this_method": false}, "notes_on_the_results": {"notes": ["Both edges belong to the minority spin.", "The remaining notes are on the crystal's structure and ground state.", "Its volume ends 6% smaller than in the measured structure from which it began. The calculation leaves out thermal and zero-point expansion.", "The magnetic order is undecided, since the lowest states are too close to rank with confidence."]}, "run_times": {"this_property": ["HSE06 single point with band energies (63 atoms, 12 k-points, bands at 7 k-points, spin-polarised): 2.3 min on 16 vCPUs (Intel Xeon)."]}}